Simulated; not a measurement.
{"material": "amorphous Ta₀.₆Hf₀.₄O₂.₃ on monolayer MoS₂", "family": "amorphous insulators on monolayer channels", "design": {"channel": "MoS2", "host": "Ta", "guest": "Hf", "share": 0.4, "nitrogen": 0}, "what": "one periodic stack of amorphous Ta₀.₆Hf₀.₄O₂.₃ and monolayer MoS₂, with two interfaces", "formula": "Hf13Mo12Ta20H8O80S24", "method": "A stack is periodic, with one perfect trigonal prismatic sheet of 12 formula units between the two faces of a film of the insulator. The film was melted and quenched alone by the learned potential PET-MAD, with every mass set to 25 u, and four hydrogens on each face, which extra anions balance (two H₂O in an oxide). Restraints kept it within 21 Å, the anions apart, and each hydrogen on an anion near its face. That potential, with D3's dispersion, laid the sheet on the film and set the stack's height. Then r²SCAN+rVV10 relaxed its atoms for up to about eight steps at Γ, and r²SCAN at one other k-point lined up the sheet and the film's middle by the potentials at their atoms. The insulator's edges are medians over 6 cells of the glass alone, which PET-MAD quenched and r²SCAN relaxed. They are from PBE0 with 1/ε∞ of exact exchange, in one snapshot of PET-MAD's zero-point and 300 K vibrations. The sheet is cut from the 2H crystal, as r²SCAN+rVV10 relaxes that. Its edges are the free sheet's in HSE06, each moved as spin–orbit coupling moves r²SCAN's. The code is our DFT code, but for the crystal, the spin–orbit shifts and the glass's ε∞, which are VASP's.", "check_against_measurements": {"summary": "This method failed its check, against 20 barriers for holes by photoemission on MoS₂ and WS₂ of one or more layers. A change of insulator was 1.31 eV off (root mean square), where 0.5 was allowed and predicting no change gives 1.28. The values were 1.0 eV off, and the worst, one each of TiO₂ and ZnO, 2.5 eV. Three changes of channel on silica were 0.95 eV off, against 0.57. Six conduction edges by internal photoemission were from 0.4 eV too low to 1.4 eV too high. These figures are from before hydrogen was tethered to the anions in the melt. The channel's gap, which the barrier for electrons subtracts, is unchecked, as are the density, the permittivity and the bonds.", "properties": {}}, "caveats": ["The barriers rest on the dipoles of the film's faces, which the potential and the assumed amount of hydrogen set, and the standard errors leave that out. The potential feels no long-range field, and nothing keeps a film unpolarised. So a stack's barriers are for the film's middle, between faces whose own can differ by 2 eV. An insulator that is grown on a sheet may meet it quite differently, and its screening of the sheet's gap isn't included.", "A stack has a gap if r²SCAN gives it over 0.3 eV at its one k-point. The others are averaged in, and the mean is unsound if they are the majority.", "By our own rule, a cell is partly crystallised if its cations' strongest Bragg peak is over half a perfect crystal's. Glassy ones have 0.15 to 0.4 of it, and some lie between.", "The hybrid's gaps of these glasses can miss those of real films by about 2 eV either way. Silica's is 9.9 eV against a measured 8.9 (Afanas'ev and Stesmans, 2000).", "The quick quench leaves defects in some films, such as molecules of water, or silicon with under four anions."], "this_stack": {"electron_barrier_ev": 0.953, "hole_barrier_ev": 2.593, "r2scan_gap_at_one_k_point_ev": 2.121}, "mean_of_all_stacks": {"electron_barrier_ev": 1.571, "hole_barrier_ev": 1.972, "percent_with_a_gap": 100.0}, "partly_crystallised": false, "strongest_bragg_peak_of_the_cations": 0.277, "closest_pair_across_without_hydrogen": {"atoms": "S–O", "angstrom": 2.82}, "hydrogens_on_no_anion": 0, "oxygens_with_two_or_more_hydrogens": 2, "quench_ps": 14.1, "structure_from_learned_potential": {"lattice_angstrom": [[11.0, 0.0, 0.0], [-5.5, 9.526, 0.0], [0.0, 0.0, 24.181]], "sites_fractional": [["Mo", 0.1783, 0.6531, 0.0617], ["S", 0.8451, 0.32, 0.9971], ["S", 0.8464, 0.3218, 0.1254], ["Mo", 0.3451, 0.9868, 0.0624], ["S", 0.0119, 0.654, 0.9975], ["S", 0.0115, 0.6527, 0.1261], ["Mo", 0.1773, 0.1527, 0.0631], ["S", 0.8453, 0.8194, 0.9975], ["S", 0.8442, 0.8196, 0.1262], ["Mo", 0.3446, 0.4873, 0.062], ["S", 0.0135, 0.1529, 0.9981], ["S", 0.01, 0.1536, 0.1264], ["Mo", 0.5113, 0.8187, 0.0613], ["S", 0.1787, 0.4869, 0.9974], ["S", 0.1779, 0.4868, 0.1261], ["Mo", 0.5117, 0.3197, 0.0623], ["S", 0.1765, 0.9855, 0.9991], ["S", 0.1775, 0.9858, 0.1268], ["Mo", 0.6779, 0.6528, 0.0616], ["S", 0.3436, 0.3195, 0.999], ["S", 0.345, 0.3212, 0.1266], ["Mo", 0.8451, 0.9858, 0.0615], ["S", 0.5112, 0.6522, 0.9972], ["S", 0.5114, 0.6533, 0.126], ["Mo", 0.6791, 0.1532, 0.0619], ["S", 0.345, 0.821, 0.9976], ["S", 0.3454, 0.8201, 0.1261], ["Mo", 0.8453, 0.4868, 0.0614], ["S", 0.5125, 0.1532, 0.9985], ["S", 0.5124, 0.1537, 0.1265], ["Mo", 0.0105, 0.8188, 0.0623], ["S", 0.6773, 0.4856, 0.9975], ["S", 0.6787, 0.4869, 0.1261], ["Mo", 0.0119, 0.3201, 0.0613], ["S", 0.6784, 0.9862, 0.9974], ["S", 0.6777, 0.9843, 0.1252], ["Hf", 0.8212, 0.4832, 0.6315], ["O", 0.6682, 0.596, 0.769], ["Ta", 0.2563, 0.3422, 0.6005], ["Hf", 0.7317, 0.9964, 0.7243], ["O", 0.867, 0.1497, 0.8992], ["O", 0.9599, 0.7879, 0.4465], ["Hf", 0.2152, 0.6229, 0.3388], ["O", 0.3444, 0.228, 0.4437], ["O", 0.752, 0.6242, 0.6607], ["O", 0.5011, 0.4978, 0.4389], ["O", 0.5002, 0.3839, 0.8672], ["O", 0.7864, 0.9856, 0.3839], ["Ta", 0.5249, 0.539, 0.8306], ["Ta", 0.807, 0.8365, 0.4177], ["O", 0.1494, 0.7922, 0.3066], ["Ta", 0.6499, 0.4839, 0.4035], ["O", 0.7859, 0.4714, 0.3527], ["O", 0.8241, 0.0029, 0.6453], ["Ta", 0.9671, 0.6244, 0.4774], ["O", 0.0266, 0.6762, 0.6394], ["O", 0.3541, 0.5356, 0.3351], ["O", 0.4113, 0.7751, 0.795], ["O", 0.7578, 0.8498, 0.492], ["Ta", 0.3285, 0.402, 0.3993], ["O", 0.2158, 0.497, 0.4111], ["O", 0.2118, 0.3297, 0.4747], ["O", 0.2861, 0.7649, 0.6044], ["O", 0.2892, 0.533, 0.5973], ["O", 0.3467, 0.0205, 0.8143], ["O", 0.3635, 0.5496, 0.8415], ["O", 0.8529, 0.4731, 0.7194], ["Ta", 0.7436, 0.0872, 0.2792], ["Ta", 0.5711, 0.5095, 0.6977], ["O", 0.257, 0.6416, 0.7053], ["O", 0.4803, 0.3965, 0.3457], ["Ta", 0.8133, 0.811, 0.799], ["O", 0.0695, 0.6574, 0.4034], ["Ta", 0.5577, 0.8922, 0.3834], ["Hf", 0.1388, 0.9684, 0.7714], ["O", 0.9288, 0.12, 0.2837], ["O", 0.7552, 0.8245, 0.7217], ["O", 0.5213, 0.8865, 0.6899], ["O", 0.3507, 0.1479, 0.8965], ["Hf", 0.4175, 0.9301, 0.7579], ["O", 0.1036, 0.604, 0.7971], ["O", 0.2195, 0.8584, 0.7294], ["O", 0.3661, 0.7924, 0.3755], ["O", 0.2802, 0.6717, 0.2618], ["O", 0.019, 0.0487, 0.4478], ["O", 0.0444, 0.3534, 0.5497], ["O", 0.9063, 0.4175, 0.4489], ["O", 0.5897, 0.2928, 0.7795], ["O", 0.2033, 0.2414, 0.3577], ["O", 0.1312, 0.168, 0.5603], ["O", 0.7382, 0.1978, 0.3376], ["O", 0.9595, 0.7739, 0.7395], ["O", 0.1096, 0.9579, 0.6379], ["Hf", 0.9117, 0.8608, 0.6652], ["O", 0.2614, 0.0271, 0.5184], ["O", 0.5587, 0.8021, 0.5874], ["O", 0.3548, 0.3655, 0.6679], ["O", 0.7355, 0.6721, 0.3749], ["O", 0.5013, 0.6257, 0.6781], ["O", 0.3218, 0.1475, 0.7331], ["O", 0.7098, 0.1503, 0.2185], ["O", 0.9834, 0.4333, 0.6388], ["O", 0.8378, 0.2048, 0.7048], ["O", 0.6214, 0.079, 0.7646], ["O", 0.6822, 0.709, 0.858], ["O", 0.4298, 0.4079, 0.7655], ["Ta", 0.2535, 0.5807, 0.7829], ["O", 0.134, 0.5772, 0.4951], ["O", 0.2855, 0.986, 0.4086], ["Ta", 0.4152, 0.7234, 0.6429], ["Ta", 0.7583, 0.2914, 0.7593], ["O", 0.8143, 0.0973, 0.5514], ["O", 0.4075, 0.3127, 0.5725], ["Hf", 0.1051, 0.848, 0.3784], ["Hf", 0.2, 0.2479, 0.7274], ["Ta", 0.7498, 0.9078, 0.5634], ["O", 0.9706, 0.2603, 0.4068], ["O", 0.585, 0.2752, 0.4098], ["Ta", 0.0706, 0.39, 0.4698], ["Hf", 0.1057, 0.5727, 0.5794], ["O", 0.7883, 0.9665, 0.8024], ["O", 0.4044, 0.0542, 0.6201], ["O", 0.9739, 0.9202, 0.3566], ["O", 0.0212, 0.4522, 0.3216], ["O", 0.2088, 0.1768, 0.8115], ["O", 0.1681, 0.3927, 0.762], ["O", 0.0988, 0.2599, 0.6518], ["Ta", 0.8735, 0.3701, 0.3691], ["Ta", 0.5228, 0.2268, 0.5929], ["O", 0.5422, 0.1899, 0.5191], ["Hf", 0.9989, 0.1171, 0.3599], ["Ta", 0.1797, 0.1336, 0.4902], ["Hf", 0.9018, 0.2247, 0.6193], ["Hf", 0.0529, 0.6572, 0.7211], ["Hf", 0.2082, 0.9035, 0.5886], ["O", 0.5956, 0.3728, 0.6547], ["O", 0.8962, 0.5166, 0.5522], ["Ta", 0.4525, 0.1223, 0.4486], ["O", 0.7642, 0.5398, 0.4663], ["O", 0.854, 0.3245, 0.8196], ["O", 0.549, 0.0189, 0.4346], ["O", 0.9895, 0.8877, 0.8325], ["Ta", 0.4034, 0.2199, 0.8104], ["O", 0.589, 0.7625, 0.4159], ["O", 0.7176, 0.2658, 0.6099], ["O", 0.0337, 0.0419, 0.7264], ["O", 0.0914, 0.753, 0.5334], ["O", 0.8559, 0.8278, 0.5856], ["O", 0.5895, 0.9125, 0.3026], ["H", 0.1828, 0.8026, 0.2689], ["H", 0.3707, 0.7523, 0.2544], ["H", 0.4053, 0.5366, 0.3028], ["H", 0.4533, 0.3085, 0.328], ["H", 0.8707, 0.2228, 0.8756], ["H", 0.2693, 0.0559, 0.9028], ["H", 0.8502, 0.076, 0.8732], ["H", 0.3435, 0.214, 0.921]]}, "structure_after_r2scan": {"lattice_angstrom": [[11.0, 0.0, 0.0], [-5.5, 9.526, 0.0], [0.0, 0.0, 24.181]], "sites_fractional": [["Mo", 0.2135, 0.6398, 0.0605], ["S", 0.8809, 0.3074, 0.9959], ["S", 0.881, 0.3065, 0.1249], ["Mo", 0.3808, 0.9732, 0.0603], ["S", 0.0467, 0.6392, 0.9959], ["S", 0.0469, 0.6395, 0.1253], ["Mo", 0.2125, 0.1389, 0.0612], ["S", 0.8799, 0.8054, 0.9955], ["S", 0.8796, 0.8059, 0.1249], ["Mo", 0.3798, 0.4743, 0.0608], ["S", 0.048, 0.1397, 0.9958], ["S", 0.0458, 0.1392, 0.1252], ["Mo", 0.5475, 0.8066, 0.06], ["S", 0.2134, 0.4735, 0.9957], ["S", 0.2131, 0.4734, 0.1253], ["Mo", 0.5475, 0.3063, 0.0605], ["S", 0.2123, 0.9718, 0.9965], ["S", 0.2134, 0.9719, 0.1252], ["Mo", 0.7132, 0.6392, 0.0602], ["S", 0.3793, 0.3072, 0.9977], ["S", 0.3804, 0.3069, 0.1254], ["Mo", 0.8806, 0.9728, 0.0599], ["S", 0.5464, 0.6392, 0.9956], ["S", 0.5473, 0.6405, 0.125], ["Mo", 0.7145, 0.1399, 0.0604], ["S", 0.3802, 0.8063, 0.9956], ["S", 0.3812, 0.8068, 0.1249], ["Mo", 0.8805, 0.473, 0.0606], ["S", 0.5485, 0.1399, 0.9959], ["S", 0.5467, 0.1397, 0.1244], ["Mo", 0.046, 0.8052, 0.0606], ["S", 0.7138, 0.4727, 0.9957], ["S", 0.7136, 0.4729, 0.1251], ["Mo", 0.0472, 0.3064, 0.0602], ["S", 0.7143, 0.9735, 0.9953], ["S", 0.7143, 0.9724, 0.1243], ["Hf", 0.8083, 0.4895, 0.6328], ["O", 0.6564, 0.6063, 0.7684], ["Ta", 0.2379, 0.3463, 0.5982], ["Hf", 0.7223, 0.0054, 0.7253], ["O", 0.9169, 0.1799, 0.8928], ["O", 0.9453, 0.7916, 0.4478], ["Hf", 0.1918, 0.6164, 0.3392], ["O", 0.3404, 0.2368, 0.4456], ["O", 0.7443, 0.6327, 0.6624], ["O", 0.4903, 0.5049, 0.442], ["O", 0.4906, 0.3917, 0.8656], ["O", 0.7745, 0.9883, 0.383], ["Ta", 0.5153, 0.5482, 0.8303], ["Ta", 0.7937, 0.8405, 0.4178], ["O", 0.114, 0.7583, 0.3124], ["Ta", 0.6382, 0.4877, 0.4065], ["O", 0.7762, 0.4755, 0.3564], ["O", 0.8106, 0.0106, 0.6452], ["Ta", 0.9533, 0.6278, 0.4802], ["O", 0.017, 0.6804, 0.641], ["O", 0.3425, 0.541, 0.3388], ["O", 0.4006, 0.7862, 0.7939], ["O", 0.749, 0.8638, 0.4916], ["Ta", 0.3184, 0.4082, 0.4024], ["O", 0.1968, 0.4961, 0.4139], ["O", 0.2049, 0.3367, 0.4779], ["O", 0.275, 0.7739, 0.605], ["O", 0.2805, 0.5431, 0.5983], ["O", 0.3332, 0.0254, 0.8103], ["O", 0.3542, 0.5599, 0.8403], ["O", 0.8414, 0.4793, 0.7198], ["Ta", 0.7318, 0.0817, 0.2801], ["Ta", 0.5565, 0.515, 0.6974], ["O", 0.2529, 0.6519, 0.7044], ["O", 0.47, 0.4029, 0.349], ["Ta", 0.8037, 0.8201, 0.7995], ["O", 0.0607, 0.6641, 0.4097], ["Ta", 0.5403, 0.8899, 0.3819], ["Hf", 0.1295, 0.9777, 0.7704], ["O", 0.9206, 0.1246, 0.2862], ["O", 0.7454, 0.8344, 0.7223], ["O", 0.5134, 0.8949, 0.6886], ["O", 0.3786, 0.1547, 0.8937], ["Hf", 0.4055, 0.9364, 0.7541], ["O", 0.0933, 0.6117, 0.7969], ["O", 0.2067, 0.8656, 0.7269], ["O", 0.3492, 0.7874, 0.3745], ["O", 0.2395, 0.6454, 0.2612], ["O", 0.0134, 0.054, 0.4479], ["O", 0.0457, 0.358, 0.5534], ["O", 0.8924, 0.4202, 0.4524], ["O", 0.5757, 0.3031, 0.7734], ["O", 0.1927, 0.2482, 0.3609], ["O", 0.1149, 0.1635, 0.5606], ["O", 0.713, 0.1897, 0.3372], ["O", 0.9479, 0.7819, 0.7403], ["O", 0.0948, 0.9601, 0.6385], ["Hf", 0.8965, 0.8651, 0.6648], ["O", 0.2537, 0.0286, 0.5169], ["O", 0.5461, 0.8131, 0.5851], ["O", 0.3424, 0.377, 0.6659], ["O", 0.7239, 0.6735, 0.3764], ["O", 0.4967, 0.6376, 0.6764], ["O", 0.3097, 0.1571, 0.7312], ["O", 0.6989, 0.1384, 0.2179], ["O", 0.9714, 0.438, 0.64], ["O", 0.8297, 0.2137, 0.7068], ["O", 0.6088, 0.0865, 0.7643], ["O", 0.6738, 0.7167, 0.8581], ["O", 0.4197, 0.419, 0.7642], ["Ta", 0.2445, 0.5902, 0.7822], ["O", 0.1168, 0.5783, 0.4983], ["O", 0.2753, 0.9942, 0.4057], ["Ta", 0.406, 0.7311, 0.6415], ["Ta", 0.746, 0.2979, 0.7599], ["O", 0.8047, 0.1101, 0.5513], ["O", 0.3864, 0.3086, 0.5716], ["Hf", 0.0903, 0.8494, 0.3819], ["Hf", 0.1904, 0.2569, 0.7259], ["Ta", 0.7384, 0.9192, 0.5633], ["O", 0.9479, 0.253, 0.4136], ["O", 0.5822, 0.28, 0.4124], ["Ta", 0.0568, 0.3919, 0.4719], ["Hf", 0.0954, 0.5792, 0.582], ["O", 0.7783, 0.9762, 0.8032], ["O", 0.3932, 0.06, 0.6219], ["O", 0.9632, 0.9245, 0.3572], ["O", 0.9975, 0.4366, 0.3301], ["O", 0.2045, 0.1879, 0.8117], ["O", 0.1596, 0.4027, 0.7605], ["O", 0.0867, 0.264, 0.6512], ["Ta", 0.8436, 0.357, 0.3742], ["Ta", 0.5098, 0.2308, 0.5929], ["O", 0.5322, 0.1912, 0.5199], ["Hf", 0.9888, 0.1221, 0.362], ["Ta", 0.1723, 0.1388, 0.4911], ["Hf", 0.889, 0.2312, 0.6202], ["Hf", 0.0387, 0.6649, 0.7228], ["Hf", 0.1969, 0.9097, 0.5896], ["O", 0.5826, 0.3848, 0.651], ["O", 0.8841, 0.519, 0.5545], ["Ta", 0.4414, 0.1246, 0.4491], ["O", 0.7492, 0.5437, 0.47], ["O", 0.836, 0.3325, 0.8217], ["O", 0.5324, 0.018, 0.4336], ["O", 0.9807, 0.899, 0.832], ["Ta", 0.3944, 0.2271, 0.81], ["O", 0.577, 0.7655, 0.416], ["O", 0.7039, 0.2694, 0.6134], ["O", 0.0229, 0.0515, 0.7265], ["O", 0.0756, 0.7583, 0.5358], ["O", 0.839, 0.8332, 0.5857], ["O", 0.5782, 0.9052, 0.3026], ["H", 0.1416, 0.7824, 0.2744], ["H", 0.3081, 0.6551, 0.2347], ["H", 0.4021, 0.5449, 0.3089], ["H", 0.4396, 0.3176, 0.3285], ["H", 0.8936, 0.2435, 0.8739], ["H", 0.3154, 0.0581, 0.9044], ["H", 0.8838, 0.102, 0.8673], ["H", 0.3826, 0.2187, 0.923]]}, "definitions": "The barrier for holes is the channel's valence edge less the insulator's, and that for electrons is the insulator's conduction edge less the channel's. By our own rule, the glass's valence edge passes over one filled level for every 20 anions, which in oxides usually puts it 0.2 to 0.7 eV under the highest, and with nitrogen can put it further. Its conduction edge passes over up to as many empty levels that are spread over fewer than ten atoms.", "run_times": ["r²SCAN and HSE06 on the channel in our DFT code, 2 runs (3 to 12 atoms): 8 to 30 s each on 16 vCPUs (AMD EPYC, Intel Xeon).", "melt, quench and vibrations of the glass with PET-MAD, 6 runs (99 atoms): 2,014 to 2,420 s each on 4 vCPUs (AMD EPYC).", "r²SCAN relaxation of the glass in our DFT code, 6 runs (99 atoms): 110 to 450 s each on 16 vCPUs (AMD EPYC, Intel Xeon).", "levels of the glass in our DFT code, once with HSE06 and twice with dielectric-dependent PBE0, 6 runs (99 atoms): 310 to 580 s each on 16 vCPUs (AMD EPYC, Intel Xeon).", "melt and quench of the film with PET-MAD, 16 runs (121 atoms): 1,759 to 2,041 s each on 4 vCPUs (AMD EPYC).", "relaxation of the sheet on the film with PET-MAD and D3, 16 runs (157 atoms): 407 to 778 s each on 4 vCPUs (AMD EPYC, Intel Xeon).", "r²SCAN+rVV10 relaxation of the stack in our DFT code, 16 runs (157 atoms): 81 to 252 s each on 16 vCPUs (AMD EPYC, Intel Xeon)."]}